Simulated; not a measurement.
{"formula": "Hf3O3N2", "space_group": "Cmcm", "property": "point defect", "of": {"defect": "interstitial N"}, "method": {"name": "HSE06 supercell at one k-point, with the atoms held where r²SCAN left them after a search in PBEsol, and corrected for its size", "program": "VASP 6.6.1, with our DFT code for the band gap and the permittivities, and pydefect 0.10.1 for the correction"}, "notes": ["Charges from +3 to −3 were calculated, in a supercell of 80 atoms whose images lie 10.5 Å apart. There, at one mean-value k-point, away from Γ, VASP relaxed 32 defect structures with PBEsol, and then, with r²SCAN, the best at each charge that the defect held. A relaxation stops, often at its first step in the second functional, once it is predicted to gain under 4 meV more in the first or 8 meV in the second, and that gain is counted. One that runs out of steps may have up to 50 meV left. The size correction (after Kumagai and Oba) uses a static permittivity of 12 to 22 by axis.", "VASP then ran HSE06 on seven of the defect's structures and on the perfect cell, with the atoms held. Those are the states that were stable in r²SCAN or might become so, and the hybrid hasn't tested any other charge. The valence-band top is the perfect cell's highest level, moved by r²SCAN's step from its k-point to the true top, and the gap of 4.6 eV is HSE06's by our DFT code. These values leave out spin–orbit coupling, which hardly changes the ground state's gap.", "The search stops at a charge of +3, though the defect has more electrons to lose. So a level may be missing where the Fermi level is low.", "Each charge's spin was chosen at a k-point that splits degenerate levels, and in PBEsol unless another came close there, so a higher one may be the true one. Only its likeliest places were calculated, so a lower one may have been missed. Only the nearest neighbours are listed, so longer bonds may be left out.", "The remaining notes are on the crystal's structure and ground state.", "The gap in r²SCAN is typically 20 to 30% too narrow, by our tests."], "caution": "Some of these results are doubtful; see the notes after them.", "values": {"host_band_gap_eV": 4.58, "stable_charges": [3, 1, 0, -1, -3], "further_charges_may_be_stable": true, "transition_levels": [{"charges": "+3/+1", "above_valence_band_eV": 1.19, "below_conduction_band_eV": 3.39}, {"charges": "+1/0", "above_valence_band_eV": 1.54, "below_conduction_band_eV": 3.04}, {"charges": "0/-1", "above_valence_band_eV": 1.99, "below_conduction_band_eV": 2.59}, {"charges": "-1/-3", "above_valence_band_eV": 3.24, "below_conduction_band_eV": 1.33}]}, "structure": {"cell": {"a": 4.031, "b": 10.51, "c": 10.535}, "sites": [["Hf", "4c", 0, 0.1918, 0.25], ["Hf", "8f", 0, 0.1438, 0.5571], ["O", "4c", 0, 0.7519, 0.25], ["O", "8f", 0, 0.0436, 0.116], ["N", "8f", 0, 0.3008, 0.0789]], "relaxed_in": "r²SCAN", "starting_structure": "a calculated one from the Materials Project"}, "ground_state": {"method": "r²SCAN", "program": "our DFT code", "energy_above_hull_meV_per_atom": 25, "magnetic_order": "none"}, "notes_on_the_results": {"notes": ["As the Fermi level rises through the gap, the defect's charge goes from +3 to +1, then 0, then −1, then −3. (+3/+1) lies 1.19 eV above the valence-band top and 3.39 eV below the conduction-band bottom. It takes more than one electron at once, but there the charge +2 lies 0.05 eV higher, so near that a negative U isn't shown. (+1/0) lies 1.54 eV above the valence-band top and 3.04 eV below the conduction-band bottom. (0/−1) lies 1.99 eV above the valence-band top and 2.59 eV below the conduction-band bottom. (−1/−3) lies 3.24 eV above the valence-band top and 1.33 eV below the conduction-band bottom. It takes more than one electron at once (negative U), and there the charge −2 lies 0.57 eV higher.", "Counting from the valence-band top, the study from r²SCAN's energies, in the same gap, has (+3/+1) at 1.13 eV; (+1/0) at 1.52 eV; (0/−1) at 1.95 eV; (−1/−3) at 3.04 eV.", "At a charge of −3, it has 2 Hf at 1.94 Å, and one O atom has moved 0.7 Å away from it. At a charge of −1, it has 1 N at 1.43 Å. At a charge of 0, with one unpaired electron and 54% of the atoms' spin on one N, it has 1 N at 1.35 Å. At a charge of +1, with two unpaired electrons and 75% of the atoms' spin on two N, it has 1 N at 1.29 Å. At a charge of +3, it has 1 N at 1.13 Å, and one N atom has moved 1.2 Å towards it.", "At a charge of +3, HSE06 leaves a force of 2.3 eV/Å, net of any in the perfect cell, on an atom, so that state might gain up to some tenths of an eV by relaxing.", "HSE06 often makes so wide a gap too narrow, by a few tenths of an eV or, in the widest, by over 2 eV, so levels may lie further from one edge or both than is given, and one just inside the true gap may be missed.", "The remaining notes are on the crystal's structure and ground state.", "The crystal lies 25 meV per atom above another structure of this formula, one from our own calculations in space group Cmc2_1."], "on_the_method": {"known_error": "This sort of defect wasn't checked systematically, but donors' levels deeper than 0.1 eV were 0.3 eV from measured ones on average, and anion vacancies' 0.5 eV."}}, "run_times": {"this_property": ["Our DFT code, r²SCAN single point (16 atoms, 48 k-points): 7 s on 4 vCPUs (Intel Xeon).", "Our DFT code, HSE06 single point with band energies (16 atoms, 24 k-points, bands at 3 k-points): 56 s on 16 vCPUs (Intel Xeon).", "Our DFT code, r²SCAN single point with band energies (16 atoms, 96 k-points, bands at 4 k-points): 12 s on 4 vCPUs (Intel Xeon 6975P-C).", "Our DFT code, r²SCAN DFPT Γ-point phonons, permittivity and Born charges with their ground state (16 atoms, 48 k-points, further k-points of its own for the field's response): 60 s on 16 vCPUs (AMD EPYC).", "pydefect, finite-size charge corrections, 43 runs: 2 to 4 s each on 4 vCPUs (AMD EPYC), summing to 95 s.", "Its runs, timed or not, include those on the perfect crystal, and the semilocal search for the defect's structures."]}}